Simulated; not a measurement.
{"formula": "Bi2S3", "space_group": "Pnma", "property": "the electronic and static permittivities, Born charges and optical vibrations at Γ", "method": {"name": "the dielectric response, starting from the crystal as relaxed in r²SCAN+D3", "program": "our DFT code", "run_in": "r²SCAN+D3", "as_run": ["Our DFT code calculated the response to a field and the vibrations at Γ by perturbation theory in r²SCAN+D3, for the relaxed crystal. The k-mesh may be coarse for the vibrations. It wasn't refined further, since a small error in their forces would change the static permittivity by under 4%."], "by_quantity": ["birefringence: r²SCAN+D3, of the electrons alone, at long wavelengths; in size", "refractive index: r²SCAN+D3, of the electrons alone, at long wavelengths"], "in_general": "Perturbation theory gives the electronic permittivity and, except in most magnets, the Born charges. Where it can't take the ground state's functional, another stands in. Harmonic vibrations give the ions' part. Against measurements, r²SCAN's electronic permittivity was typically 5% off (HSE06's 2%), at worst 31% high or 66% low, and the top frequency 3%. Across 120 crystals, r²SCAN's static permittivity was typically 4% off below 20, and 21% above. Our DFT code gives the electrons' response and force constants. A repeat uses VASP. Our own scripts take slopes where runs give only forces or Berry phases, impose symmetry and sum rules, find the modes, and apply Gonze and Lee's formulas."}, "caution": "Some of these results are doubtful; see the notes after them.", "values": {"electronic_permittivity": 11.83, "static_permittivity": 65.7, "refractive_index": 3.44, "birefringence": 0.533, "lowest_optical_vibration_at_Γ_in_cm⁻¹": 19, "highest_vibration_at_Γ_without_the_longitudinal_shift_in_cm⁻¹": 306, "highest_vibration_at_Γ_with_the_longitudinal_shift_in_cm⁻¹": 306}, "structure": {"cell": {"a": 11.359, "b": 3.984, "c": 11.071}, "sites": [["Bi", "4c", 0.0137, 0.25, 0.1743], ["Bi", "4c", 0.3395, 0.25, 0.9672], ["S", "4c", 0.049, 0.25, 0.6285], ["S", "4c", 0.214, 0.25, 0.3069], ["S", "4c", 0.3785, 0.25, 0.5572]], "relaxed_in": "r²SCAN+D3", "starting_structure": "a measured one from the Crystallography Open Database"}, "notes_on_the_results": {"notes": ["Our DFT code calculated the response to a field and the vibrations at Γ by perturbation theory in r²SCAN+D3, for the relaxed crystal. The k-mesh may be coarse for the vibrations. It wasn't refined further, since a small error in their forces would change the static permittivity by under 4%.", "Electronic permittivity ε∞, with the ions held: 9.54 along a, 13.12 along b and 12.85 along c, with a mean of 11.83. Well below the gap and above the vibrations, the mean gives a refractive index of 3.440, and the birefringence is 0.533. Light that passes straight through the layers has indices of 3.585 and 3.622, which differ by 0.037.", "Born charges in e, as means over directions: Bi1 +5.31 (principal values +3.22, +5.54 and +7.17), Bi2 +4.85 (principal values +3.66, +4.29 and +6.58), S1 −3.48 (principal values −4.30, −4.04 and −2.11), S2 −3.10 (principal values −3.62, −3.60 and −2.09), S3 −3.57 (principal values −4.48, −4.16 and −2.06).", "Static permittivity, with the ions free and the cell held: 18.5 along a, 87.7 along b and 90.8 along c, with a mean of 65.7. For a field straight across the layers it is 18.5. Of the 53.8 that the ions add to the mean, 20.0 comes from the vibration at 105 cm⁻¹ (kinetic energy 81% S and 19% Bi), 9.28 from that at 79 cm⁻¹ (75% Bi and 25% S) and 7.89 from that at 55 cm⁻¹ (82% Bi and 18% S). The lowest vibration that adds 0.1 or more is at 29 cm⁻¹ (93% Bi), and adds 0.44. The polar vibrations' mean frequency, weighted by what each adds and taken over inverse squares, is 76 cm⁻¹.", "Optical vibrations at Γ, without the longitudinal shift, run from 19 to 306 cm⁻¹, and number 57. The lowest one's kinetic energy is 86% Bi and 14% S, and the highest one's 91% S. With the field that a long polar wave brings, the highest frequency in any direction is 306 cm⁻¹.", "The lowest frequency is too near zero to tell whether the crystal would distort, since for such a vibration a real one under 20 cm⁻¹ can't be told from an imaginary one."], "on_the_method": {"caveats": ["The lowest frequency is too near zero to tell whether the crystal would distort, since for such a vibration a real one under 20 cm⁻¹ can't be told from an imaginary one."]}}, "run_times": {"this_calculation": ["Our DFT code, r²SCAN+D3 DFPT Γ-point phonons, permittivity and Born charges with their ground state (20 atoms, 32 k-points, 160-point k-mesh for the field's response in a reduced basis): 39 min on 16 vCPUs (Intel Xeon)."]}}